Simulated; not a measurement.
{"title": "Si₃H₈(g) + H* → Si₂H₅* + SiH₄(g), at a surface Si atom on H-covered Si(111)", "sort": "exchange with a surface group", "process": "epitaxy on Si from the vapour, or its doping, pretreatment or contamination", "equation": "Si₃H₈(g) + H* → Si₂H₅* + SiH₄(g)", "surface": "H-covered Si(111): unreconstructed. Each dangling bond bears H. The site is a surface Si atom. In the equation, * marks a group on the surface.", "molecules": ["trisilane"], "series": [{"series": "exchange with a surface group, as the reaction changes (crystal: Si; face: (111); cover of the other sites: H; at a surface Si atom)", "what_changes": "the reaction", "here": "Si₃H₈(g) + H* → Si₂H₅* + SiH₄(g)"}, {"series": "exchange with a surface group, as the face changes (reaction: Si₃H₈(g) + H* → Si₂H₅* + SiH₄(g); crystal: Si; cover of the other sites: H)", "what_changes": "the face", "here": "(111), at a surface Si atom"}, {"series": "exchange with a surface group, as the crystal changes (reaction: Si₃H₈(g) + H* → Si₂H₅* + SiH₄(g); face: (111); cover of the other sites: H)", "what_changes": "the crystal", "here": "Si, at a surface Si atom"}], "method": {"slab": "The slab has 8 atomic layers, and was built at the bulk's r²SCAN+rVV10 lattice constants. Its lowest two layers are held, as is the underside's ending of H. The top's reconstruction and cover were chosen, and weren't tested against others. For this record DFT relaxed all but the 27 held atoms of the slab's 90 (Si₇₂H₁₈), in a periodic cell of 11.53 by 11.53 Å at 120° (1.15 nm²) that is 32.5 Å high. Any DFT that went into making the slab beforehand, as for its lattice constants, was done in our DFT code, another plane-wave PAW code.", "dft": "Plane-wave PAW DFT in VASP 6.6.1, with a cutoff of 500 eV, a 2×2 mesh of k-points shifted from Γ by 0.5 and 0.5 of a step, Gaussian smearing of 0.02 eV and a dipole correction. Each gas is one molecule in a box, at the same cutoff. The PAW datasets are VASP's H_GW and Si, whose projectors are applied in real space on slabs. Structures were converged on r²SCAN+rVV10's own forces, to 0.03 eV/Å unless a doubt says otherwise, by our optimiser, in which a learned potential only chooses the next point. Each energy is then a single point from a fresh start, with its total moment held at a whole number. Where a closed shell on a slab had orbitals that polarise easily, or a narrow gap, a start with opposed moments was tried too, and a triplet if that won, if the gap was narrow or, in r²SCAN+rVV10, if one atom had filled and empty levels close together. A molecule with a small gap was tried at other total moments. Other methods began from r²SCAN+rVV10's moments, and on a slab kept an open shell's total. The lowest state is given, and that search can miss a lower one. The values in HSE06-D3(BJ), rev-vdW-DF2 and RPBE are such single points on r²SCAN+rVV10's structures, and not those methods' own minima or saddles. RPBE has no dispersion term, so can put a state that dispersion binds, as it does a large adsorbed molecule, far too high. Short launches in RPBE start each run, seed its spins, and print the charges of r²SCAN+rVV10's orbitals, which they then hold still. Their energies and forces, of which VASP can warn, aren't used.", "search": "Paths were searched with the potential PET-MAD (PET-MAD-S 1.6, learned from r²SCAN without spin), with D3(BJ) added. From 2 choices of reacting atoms it relaxed 135 poses with the bonds half made, tried to climb from 22 of them to saddles, and drove the bonds from 10 other starts, and found 6 paths, repeats included. The choices were of these sorts: the two bonds swap partners; the molecule's Si atom gives one of its own H atoms to the leaving group, and takes the surface's. 4 of the lowest paths were then tried in DFT. The record gives one that runs downhill from the gas if there is one, and otherwise the lowest, preferring those without side reactions. Each saddle has a negative curvature in DFT, and was followed down on both sides. A lower path, or another reaction altogether, may exist. Any barrier between the gas and the path's start wasn't searched for in DFT.", "clusters": "A value “on a cluster” is the slab's in HSE06-D3(BJ), plus the named method's less HSE06-D3(BJ)'s on H18Si7, which is cut from each structure around the reacting atoms, with H on its 9 cut bonds. A gas is its own cluster. Those runs are PySCF's, all-electron and scalar-relativistic (X2C), with density fitting and no counterpoise correction. The functionals are in x2c-TZVPPall with added diffuse functions, and the VV10 and rVV10 terms are evaluated on densities that were converged without them. CCSD(T) is on restricted Hartree–Fock orbitals in x2c-TZVPPall, with a frozen core, and without the empty natural orbitals that MP2 and HSE06 hardly fill. MP2 adds those orbitals and the step to x2c-QZVPPall with diffuse functions, without extrapolating. Whatever the cluster leaves out, such as most of a molecule's binding by dispersion, stays the hybrid's. As a test of the cut, the change from r²SCAN+rVV10 to HSE06-D3(BJ) in the barrier differs by 0.03 eV between cluster and slab, or 1% of that value. In six other cases, ωB97M-V's values on a cluster lay a mean 0.07 eV (6%) from its values on the whole slab in our DFT code, mostly binding more, and 0.19 eV (25%) for one adsorption.", "zero_point_terms": "They are harmonic, from the vibrations of 16 atoms at and around the reacting bonds, with all the others held. Each is for r²SCAN+rVV10's own states, and needn't suit a method whose value is between others. DFT's are from central differences of 0.03 Å, which soften the turning of an X–H, so that a free H₂'s or HF's reads up to about 200i cm⁻¹. "}, "known_errors": ["This sort of step hasn't been checked against measurements. Where 17 of our saddles' energies from the gas were set against experiments, mostly for small molecules on silicon and metals, r²SCAN+rVV10 was off by 0.38 eV on average (70% of their mean size), and too low in 16. On the same structures the error was 0.30 eV (55%) in rev-vdW-DF2, 0.28 eV (51%) in RPBE. These checks, and any counts of repeated searches, are from calculations in our DFT code, another code. On our DFT code's structures for 81 cases, VASP's barriers and energies differed from that code's by a mean 0.016 eV in r²SCAN+rVV10 (1.4% of their mean size), by 0.009 eV or less in HSE06-D3(BJ) and RPBE (under 1%), and by 0.031 eV in rev-vdW-DF2 (3%). In the 38 quickest of 64 cases that were repeated whole, r²SCAN+rVV10's values differed by a median 0.013 eV (1%). But three of those searches ended with another path or site, and had values up to fourfold, or 1.5 eV, apart.", "In 94 random steps of this kind, a second search with two to four times the tries found a path more than 0.1 eV lower, or one with no barrier, in 6, where barriers averaged 1.0 eV. Six slower ones hadn't ended, and neither search can find a mechanism that wasn't among its routes.", "In our DFT code, a finer k-mesh moved barriers and reaction energies by under 0.01 eV on average (under 1%), and by 0.17 eV at most.", "Energies are electronic ones, extrapolated to no smearing, with no zero-point, thermal or entropy terms and no spin–orbit coupling. They hold for this slab and coverage, and the slab's size wasn't varied for this case."], "reacting_bonds": {"site_and_mechanism": "the molecule's Si atom gives one of its own H atoms to the leaving group, and takes the surface's", "bonds_to_form": ["Si91–Si5", "Si91–H89", "H100–Si92"], "bonds_to_break": ["Si91–Si92", "Si91–H100", "Si5–H89"]}, "outcome": "One saddle was found on the path.", "values": [{"quantity": "barrier", "definition": "The energy of the saddle less that of the path's start.", "eV": {"r²SCAN+rVV10": 1.73, "CCSD(T) on a cluster": 1.79, "HSE06-D3(BJ)": 1.66, "rev-vdW-DF2": 1.58, "RPBE": 1.89, "ωB97M-V on a cluster": 1.65}, "agreement": "The slab's 3 methods with dispersion span 0.15 eV, or 9% of r²SCAN+rVV10's value.", "zero_point_term_to_add_eV": {"r²SCAN+rVV10": -0.02}}, {"quantity": "saddle's energy from the gas", "definition": "The energy of the saddle less that of the reactants apart. It's negative where the saddle lies below the gas's level.", "eV": {"r²SCAN+rVV10": 1.44, "CCSD(T) on a cluster": 1.36, "HSE06-D3(BJ)": 1.19, "rev-vdW-DF2": 1.23, "RPBE": 2.05, "ωB97M-V on a cluster": 1.23}, "agreement": "The slab's 3 methods with dispersion agree on the sign, and span 0.25 eV, or 17% of r²SCAN+rVV10's value. RPBE, without dispersion, has the same sign as r²SCAN+rVV10.", "zero_point_term_to_add_eV": {"r²SCAN+rVV10": -0.01}}, {"quantity": "reverse barrier", "definition": "The energy of the saddle less that of the path's end.", "eV": {"r²SCAN+rVV10": 1.98, "CCSD(T) on a cluster": 2.11, "HSE06-D3(BJ)": 1.98, "rev-vdW-DF2": 1.86, "RPBE": 1.9, "ωB97M-V on a cluster": 1.96}, "agreement": "The slab's 3 methods with dispersion span 0.12 eV, or 6% of r²SCAN+rVV10's value.", "zero_point_term_to_add_eV": {"r²SCAN+rVV10": -0.03}}, {"quantity": "largest rise", "definition": "Each method's own largest rise from one state to a later one, between the reactants and the products, among the states that it calculated. In r²SCAN+rVV10 it's from the path's start to the saddle.", "eV": {"r²SCAN+rVV10": 1.73, "CCSD(T) on a cluster": 1.79, "HSE06-D3(BJ)": 1.66, "rev-vdW-DF2": 1.58, "RPBE": 2.05, "ωB97M-V on a cluster": 1.65}, "agreement": "The slab's 3 methods with dispersion span 0.15 eV, or 9% of r²SCAN+rVV10's value.", "zero_point_term_to_add_eV": {"r²SCAN+rVV10": -0.02}}, {"quantity": "adsorption energy", "definition": "The energy of the path's start less that of the reactants apart. It's negative where the gas binds, before it reacts. Only places near the reacting sites were searched.", "eV": {"r²SCAN+rVV10": -0.28, "CCSD(T) on a cluster": -0.43, "HSE06-D3(BJ)": -0.46, "rev-vdW-DF2": -0.35, "RPBE": 0.16, "ωB97M-V on a cluster": -0.43}, "agreement": "The slab's 3 methods with dispersion agree on the sign, and span 0.18 eV, or 64% of r²SCAN+rVV10's value. RPBE, without dispersion, has the opposite sign to r²SCAN+rVV10.", "zero_point_term_to_add_eV": {"r²SCAN+rVV10": 0.01}}, {"quantity": "reaction energy", "definition": "The energy of the products apart less that of the reactants apart. It's negative where the step releases energy. The surface after was relaxed from this path's end, and may not be in its lowest form.", "eV": {"r²SCAN+rVV10": -0.36, "CCSD(T) on a cluster": -0.52, "HSE06-D3(BJ)": -0.53, "rev-vdW-DF2": -0.43, "RPBE": 0.03, "ωB97M-V on a cluster": -0.5}, "agreement": "The slab's 3 methods with dispersion agree on the sign, and span 0.17 eV, or 47% of r²SCAN+rVV10's value.", "zero_point_term_to_add_eV": {"r²SCAN+rVV10": -0.01}}, {"quantity": "reaction energy before anything leaves", "definition": "The energy of the path's end less that of the reactants apart.", "eV": {"r²SCAN+rVV10": -0.53, "CCSD(T) on a cluster": -0.75, "HSE06-D3(BJ)": -0.79, "rev-vdW-DF2": -0.63, "RPBE": 0.15, "ωB97M-V on a cluster": -0.74}, "agreement": "The slab's 3 methods with dispersion agree on the sign, and span 0.26 eV, or 49% of r²SCAN+rVV10's value. RPBE, without dispersion, has the opposite sign to r²SCAN+rVV10.", "zero_point_term_to_add_eV": {"r²SCAN+rVV10": 0.02}}, {"quantity": "desorption energy of what leaves", "definition": "The energy of the products apart less that of the path's end. It includes the surface's relaxation afterwards, and no barrier to it was searched for.", "eV": {"r²SCAN+rVV10": 0.17, "CCSD(T) on a cluster": 0.22, "HSE06-D3(BJ)": 0.26, "rev-vdW-DF2": 0.2, "RPBE": -0.12, "ωB97M-V on a cluster": 0.23}, "agreement": "The slab's 3 methods with dispersion agree on the sign, and span 0.09 eV, or 53% of r²SCAN+rVV10's value. RPBE, without dispersion, has the opposite sign to r²SCAN+rVV10.", "zero_point_term_to_add_eV": {"r²SCAN+rVV10": -0.02}}], "rate_constants": {"about": "log₁₀ of rates in s⁻¹ over one saddle at one site, by harmonic transition-state theory. Each takes its method's energies, and r²SCAN+rVV10's quantum vibrations of the atoms that the zero-point terms cover, with those under 50 cm⁻¹ raised to that. The spread is that of the methods with dispersion. It isn't the whole error, since tunnelling, other paths, anharmonic motion and the other atoms' entropy are left out. None is given where a barrier is too low for the theory, or from a molecule that the method binds by under 3kT. They haven't been checked against measurements, and aren't rates of growth or etching.", "tables": [{"of": "From the gas over the saddle. It's for a free site and an ideal gas at 1 Torr, and holds while adsorbed molecules mostly desorb again. None is given where they would mostly fill the site.", "rates": [{"celsius": 400, "log10_per_second": {"r²SCAN+rVV10": -9.9, "CCSD(T) on a cluster": -9.3, "HSE06-D3(BJ)": -8.0, "rev-vdW-DF2": -8.2, "RPBE": -14.4, "ωB97M-V on a cluster": -8.2}, "spread_in_decades": 1.9}, {"celsius": 600, "log10_per_second": {"r²SCAN+rVV10": -7.2, "CCSD(T) on a cluster": -6.7, "HSE06-D3(BJ)": -5.8, "rev-vdW-DF2": -5.9, "RPBE": -10.7, "ωB97M-V on a cluster": -6.0}, "spread_in_decades": 1.4}, {"celsius": 800, "log10_per_second": {"r²SCAN+rVV10": -5.5, "CCSD(T) on a cluster": -5.1, "HSE06-D3(BJ)": -4.3, "rev-vdW-DF2": -4.5, "RPBE": -8.3, "ωB97M-V on a cluster": -4.5}, "spread_in_decades": 1.2}, {"celsius": 1000, "log10_per_second": {"r²SCAN+rVV10": -4.3, "CCSD(T) on a cluster": -4.0, "HSE06-D3(BJ)": -3.3, "rev-vdW-DF2": -3.4, "RPBE": -6.7, "ωB97M-V on a cluster": -3.5}, "spread_in_decades": 1.0}]}, {"of": "From the path's start over the saddle. The molecule can desorb instead, so this doesn't rank gases by how readily they react.", "rates": [{"celsius": 400, "log10_per_second": {"r²SCAN+rVV10": -0.7, "CCSD(T) on a cluster": -1.2, "HSE06-D3(BJ)": -0.2, "rev-vdW-DF2": 0.4, "RPBE": null, "ωB97M-V on a cluster": -0.2}, "spread_in_decades": 1.6}, {"celsius": 600, "log10_per_second": {"r²SCAN+rVV10": 2.2, "CCSD(T) on a cluster": 1.8, "HSE06-D3(BJ)": 2.6, "rev-vdW-DF2": 3.0, "RPBE": null, "ωB97M-V on a cluster": 2.6}, "spread_in_decades": 1.2}, {"celsius": 800, "log10_per_second": {"r²SCAN+rVV10": null, "CCSD(T) on a cluster": 3.7, "HSE06-D3(BJ)": 4.4, "rev-vdW-DF2": 4.7, "RPBE": null, "ωB97M-V on a cluster": 4.4}}, {"celsius": 1000, "log10_per_second": {"r²SCAN+rVV10": null, "CCSD(T) on a cluster": 5.0, "HSE06-D3(BJ)": 5.6, "rev-vdW-DF2": 5.9, "RPBE": null, "ωB97M-V on a cluster": 5.6}}]}, {"of": "Backwards from the path's end over the saddle. The molecule can desorb instead, so this doesn't rank gases by how readily they react.", "rates": [{"celsius": 400, "log10_per_second": {"r²SCAN+rVV10": null, "CCSD(T) on a cluster": -4.2, "HSE06-D3(BJ)": -3.2, "rev-vdW-DF2": -2.3, "RPBE": null, "ωB97M-V on a cluster": -3.0}}, {"celsius": 600, "log10_per_second": {"r²SCAN+rVV10": null, "CCSD(T) on a cluster": null, "HSE06-D3(BJ)": 0.1, "rev-vdW-DF2": null, "RPBE": null, "ωB97M-V on a cluster": null}}]}]}, "notes": ["Si5–H89 parted between intermediate 1 and the path's end, along a rough scan that rose by 0.01 eV at most and stayed below the highest saddle.", "Where two minima follow each other on the path, the saddle between them wasn't located. They can differ in conformation or in bonding.", "HSE06-D3(BJ)'s exact exchange is on VASP's coarser grid (PRECFOCK = Fast). "], "states": {"about": "All of these are r²SCAN+rVV10's, unless a key names another method. An atom's number is its place in the cell, and a bonded neighbour is any atom within about 1.3 times the sum of the covalent radii, which at a saddle can be a mere contact. Energies count from the surface before the step, with any arriving gas far away. An imaginary wavenumber is from DFT's curvature along a direction that the optimiser's model gave, so its size is roughly a lower limit. Stiff vibrations are the harmonic ones above 1300 cm⁻¹, of the atoms around the reacting bonds alone. A slab's gap and edges are those of the whole thin slab at its k-points, surface states and underside included, so they aren't the material's own. Those points omit Γ, so they can overstate even the slab's gap, and serve only to compare states. Where a molecule has no bound empty level, its LUMO is a state of its box. The dipole is the whole cell's, and is positive where its positive end is on top. Bader's charges are left out where their basins were doubtful, and on a slab with covalent bonds between like atoms, where their signs can mislead. Hirshfeld's are on another scale, and are usually several times smaller. ", "in_order": [{"state": "the surface before the step", "is": "a minimum", "lengths_Å": {"Si5–H89": 1.5}, "stiff_vibrations_per_cm": [2143], "bonded_neighbours_Å": {"Si5": "H89 1.50, Si18 2.35, Si17 2.35, Si14 2.35", "H89": "Si5 1.50"}, "hirshfeld_charges_e": {"Si5": 0.06, "H89": -0.07}, "gap_eV": {"r²SCAN+rVV10": 1.26, "HSE06-D3(BJ)": 1.68}, "band_edges_from_the_vacuum_eV": {"r²SCAN+rVV10": {"highest_filled": -5.0, "lowest_empty": -3.74}, "HSE06-D3(BJ)": {"highest_filled": -5.24, "lowest_empty": -3.56}}, "dipole_e_Å": 0.0}, {"state": "the arriving gas", "is": "a molecule of Si₃H₈", "lengths_Å": {"H100–Si92": 3.16, "Si91–Si92": 2.33, "Si91–H100": 1.49}, "stiff_vibrations_per_cm": [2190, 2198, 2204, 2209, 2217, 2219, 2221, 2222], "bonded_neighbours_Å": {"Si91": "H100 1.49, H101 1.49, Si96 2.33, Si92 2.33", "Si92": "H93 1.48, H94 1.48, H95 1.48, Si91 2.33", "H100": "Si91 1.49"}, "hirshfeld_charges_e": {"Si91": 0.14, "Si92": 0.21, "H100": -0.07}, "homo_lumo_gap_eV": {"r²SCAN+rVV10": 6.36, "HSE06-D3(BJ)": 6.9}}, {"state": "the path's start", "is": "a minimum", "energy_eV": -0.28, "lengths_Å": {"Si91–Si5": 4.99, "Si91–H89": 3.84, "H100–Si92": 3.15, "Si91–Si92": 2.33, "Si91–H100": 1.49, "Si5–H89": 1.5}, "bonded_neighbours_Å": {"Si5": "H89 1.50, Si18 2.35, Si14 2.35, Si17 2.35", "H89": "Si5 1.50", "Si91": "H101 1.49, H100 1.49, Si96 2.33, Si92 2.33", "Si92": "H94 1.48, H95 1.49, H93 1.49, Si91 2.33", "H100": "Si91 1.49"}, "hirshfeld_charges_e": {"Si5": 0.06, "H89": -0.07, "Si91": 0.14, "Si92": 0.21, "H100": -0.07}, "gap_eV": {"r²SCAN+rVV10": 1.26, "HSE06-D3(BJ)": 1.68}, "dipole_e_Å": 0.0}, {"state": "the saddle", "is": "a saddle", "energy_eV": 1.44, "lengths_Å": {"Si91–Si5": 3.45, "Si91–H89": 2.19, "H100–Si92": 1.61, "Si91–Si92": 2.8, "Si91–H100": 1.68, "Si5–H89": 1.52}, "angles_deg": {"Si92–Si91–Si5": 130, "H100–Si91–Si5": 155, "H89–Si5–Si91": 26, "Si92–Si91–H89": 141, "H100–Si91–H89": 171, "Si5–H89–Si91": 136, "Si91–Si92–H100": 33, "Si91–H100–Si92": 117}, "bonded_neighbours_Å": {"Si5": "H89 1.52, Si18 2.34, Si17 2.34, Si14 2.35", "H89": "Si5 1.52", "Si91": "H101 1.51, H100 1.68, Si96 2.38, Si92 2.80", "Si92": "H95 1.48, H94 1.48, H93 1.48, H100 1.61, Si91 2.80", "H100": "Si92 1.61, Si91 1.68"}, "hirshfeld_charges_e": {"Si5": 0.07, "H89": -0.07, "Si91": 0.04, "Si92": 0.32, "H100": -0.05}, "gap_eV": {"r²SCAN+rVV10": 1.26, "HSE06-D3(BJ)": 1.68}, "dipole_e_Å": -0.02}, {"state": "intermediate 1", "is": "a minimum", "energy_eV": 1.39, "lengths_Å": {"Si91–Si5": 2.93, "Si91–H89": 1.72, "H100–Si92": 1.5, "Si91–Si92": 3.46, "Si91–H100": 2.24, "Si5–H89": 1.59}}, {"state": "the path's end", "is": "a minimum", "energy_eV": -0.53, "lengths_Å": {"Si91–Si5": 2.35, "Si91–H89": 1.49, "H100–Si92": 1.48, "Si91–Si92": 4.88, "Si91–H100": 4.15, "Si5–H89": 3.14}, "bonded_neighbours_Å": {"Si5": "Si91 2.35, Si17 2.35, Si18 2.35, Si14 2.35", "H89": "Si91 1.49", "Si91": "H89 1.49, H101 1.49, Si96 2.34, Si5 2.35", "Si92": "H95 1.48, H100 1.48, H93 1.48, H94 1.48", "H100": "Si92 1.48"}, "hirshfeld_charges_e": {"Si5": 0.0, "H89": -0.07, "Si91": 0.13, "Si92": 0.28, "H100": -0.07}, "gap_eV": {"r²SCAN+rVV10": 1.26, "HSE06-D3(BJ)": 1.68}, "dipole_e_Å": 0.0}, {"state": "the surface after the step", "is": "a minimum", "lengths_Å": {"Si91–Si5": 2.35, "Si91–H89": 1.49, "Si5–H89": 3.14}, "stiff_vibrations_per_cm": [2174, 2187, 2202, 2217, 2225], "bonded_neighbours_Å": {"Si5": "Si91 2.35, Si17 2.35, Si18 2.35, Si14 2.35", "H89": "Si91 1.49", "Si91": "H89 1.49, H101 1.49, Si96 2.34, Si5 2.35"}, "hirshfeld_charges_e": {"Si5": 0.0, "H89": -0.07, "Si91": 0.13}, "gap_eV": {"r²SCAN+rVV10": 1.26, "HSE06-D3(BJ)": 1.68}, "band_edges_from_the_vacuum_eV": {"r²SCAN+rVV10": {"highest_filled": -5.0, "lowest_empty": -3.73}, "HSE06-D3(BJ)": {"highest_filled": -5.23, "lowest_empty": -3.55}}, "dipole_e_Å": 0.0}, {"state": "the leaving gas", "is": "a molecule of SiH₄", "lengths_Å": {"H100–Si92": 1.48}, "stiff_vibrations_per_cm": [2231, 2241, 2242, 2243], "bonded_neighbours_Å": {"Si92": "H93 1.48, H94 1.48, H95 1.48, H100 1.48", "H100": "Si92 1.48"}, "hirshfeld_charges_e": {"Si92": 0.29, "H100": -0.07}, "homo_lumo_gap_eV": {"r²SCAN+rVV10": 8.77, "HSE06-D3(BJ)": 9.02}}]}, "structures": {"about": "Positions in Å of the reacting groups and the atoms that hold them, with the vacuum along +z. The slab is periodic in its plane, so two bonded atoms may be printed a cell apart. The minima and saddles are r²SCAN+rVV10's.", "the path's start": "Si5 1.93 5.55 17.66; Si14 1.93 3.33 16.91; Si17 0.00 6.65 16.90; Si18 3.85 6.66 16.89; H89 1.94 5.56 19.16; Si91 -0.69 4.75 21.84; Si92 -2.82 3.80 21.94; H93 -3.41 4.09 23.27; H94 -3.69 4.38 20.89; H95 -2.76 2.33 21.76; Si96 -0.82 7.08 21.99; H97 -1.28 7.45 23.35; H98 0.50 7.71 21.74; H99 -1.79 7.60 21.00; H100 0.13 4.24 22.98; H101 0.00 4.36 20.58", "the saddle": "Si5 1.94 5.57 17.62; Si14 1.92 3.32 16.93; Si17 -0.01 6.67 16.92; Si18 3.86 6.67 16.86; H89 2.04 5.63 19.13; Si91 1.19 4.53 20.83; Si92 -1.29 3.90 21.96; H93 -1.51 3.52 23.38; H94 -1.95 5.19 21.70; H95 -1.77 2.83 21.06; Si96 0.59 6.70 21.60; H97 0.40 6.67 23.08; H98 1.72 7.64 21.33; H99 -0.64 7.30 21.01; H100 0.31 3.72 22.01; H101 0.04 4.35 19.87", "the path's end": "Si5 1.92 5.55 17.68; Si14 1.92 3.34 16.88; Si17 0.01 6.66 16.90; Si18 3.84 6.66 16.90; H89 3.37 5.03 20.41; Si91 1.97 5.34 20.02; Si92 -2.43 3.91 21.60; H93 -2.68 2.99 22.73; H94 -3.72 4.40 21.06; H95 -1.69 3.20 20.53; Si96 1.21 7.13 21.31; H97 1.43 6.80 22.74; H98 1.95 8.38 20.99; H99 -0.24 7.35 21.09; H100 -1.63 5.07 22.07; H101 1.14 4.15 20.37"}, "run_times": ["relaxations with the learned potential PET-MAD and D3(BJ) (90 atoms): 23 s on 8 vCPUs (AMD EPYC).", "search for the step's paths with the learned potential PET-MAD and D3(BJ) (101 atoms): 3,155 s on 16 vCPUs (Intel Xeon).", "single points of a molecule or a capped cluster in HSE06-D3(BJ), ωB97M-V, r²SCAN+rVV10, in a triple-zeta basis, in PySCF, 7 runs (5 to 25 atoms): 11 to 213 s each on 8 vCPUs (AMD EPYC, Intel Xeon).", "CCSD(T) of a molecule or a capped cluster in a triple-zeta basis, with MP2 in a quadruple-zeta one, in PySCF, 4 runs (5 to 20 atoms): 8 to 305 s each on 8 vCPUs (AMD EPYC, Intel Xeon).", "CCSD(T) of a molecule or a capped cluster in a triple-zeta basis, with MP2 in a quadruple-zeta one, in PySCF, 3 runs (25 atoms): 395 to 631 s each on 16 vCPUs (Intel Xeon)."]}